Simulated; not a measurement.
{"fragment": "cyclo[CH2CH2CH2CH2CH2]", "formula": "C5H10", "face": "RuAl(100)", "about": "Part of a network of reactions for the thermal atomic layer deposition of RuAl on itself. The slab was cut from the crystal at rev-vdW-DF2's lattice (a = 2.993 Å), and is 8.8 Å thick, with its lowest 57% of atoms held and Al outermost. In rev-vdW-DF2 it had the lowest surface energy of 8 endings of 5 low-index faces that aren't polar, each in its smallest cell, at chemical potentials midway between those of the film's equilibria with its two neighbouring solids. In rev-vdW-DF2's tests of this slab with Cl, CO and an adatom, a finer k-mesh than the energies' moved an energy of adsorption by up to 0.02 eV (0.9%), a wider cell (where the site was the same) by 0.02 eV (0.9%), and more held layers by 0.02 eV (1.2%), where the percentages are of those energies' mean size.", "method": "Plane-wave PAW DFT. rev-vdW-DF2 made the structures and vibrations, from starts that learned potentials proposed, and r²SCAN+rVV10, optB88-vdW and RPBE are single points on those structures. optB88-vdW is close kin to rev-vdW-DF2, so their agreement shows little, and RPBE has no dispersion, so it binds large fragments too weakly. A star marks what is adsorbed. Each fragment is alone in its cell on a clean face, where a film that grows is crowded and rough. Energies are electronic, with no zero-point energy unless they say so. The slab is Al48Ru36, with its lowest 48 atoms held, in a cell of 1.07 nm² by 27.5 Å, with a dipole correction. Its k-mesh is 2×2 shifted for structures and 3×3 for energies, which are extrapolated from a Gaussian smearing of 0.2 eV. Each energy had a search for lower electronic states. rev-vdW-DF2's also tested for a magnet, and the other methods have spin only where it found one. Free molecules and solids were relaxed in rev-vdW-DF2 too, in cells and meshes of their own, and each method has one cutoff for them and the slab. Atoms count as bonded within 1.22 times the sum of their covalent radii plus 0.1 Å, and hollows of different stacking aren't told apart. Wavenumbers are with the slab held still, so by the reduced mass the stretch of a bond to one of its atoms is too low, by up to about half where that atom is much the lighter.", "search": "The learned potential PET-MAD relaxed 112 starts, which were made by docking it at random sites. It then tried 96 changes to the lowest. Another learned potential relaxed 144 more starts. DFT relaxed 5 of the proposed structures.", "known_errors": ["Against 9 binding energies of H, O and small molecules on Ru, Rh and Ir, derived from measurements, the mean absolute error was 0.33 eV (29% of the mean size) in rev-vdW-DF2, 0.49 (43%) in r²SCAN+rVV10, 0.33 (29%) in optB88-vdW and 0.29 (25%) in RPBE. In rev-vdW-DF2, all of them were too strong. RPBE's error is mostly that of NH₃ and two alkanes, which it binds too weakly or not at all. In rev-vdW-DF2, 7 differences between them of over 0.2 eV (0.61 on average) were 25% off, and 100% had the right sign. So rev-vdW-DF2 missed our pass mark (0.2 eV and 25%, with differences under 50% off and 85% right in sign). Trends between faces are barely tested. No measured case had a halogen, a precursor or a large ligand, or was on Mo or a compound.", "A random 75 early fragments were searched again, about three times as hard and from another seed. In rev-vdW-DF2 that found a state over 0.1 eV lower (3% of a mean formation energy) in 6 of them, by at most 0.8 eV. The larger ones among them had had about 50 to 65 starts on PET-MAD, where later ones have 112."], "adsorption_energy_eV": {"reaction": "cyclo[CH2CH2CH2CH2CH2](g) → cyclo[CH2CH2CH2CH2CH2]*", "rev-vdW-DF2": -0.41, "r²SCAN+rVV10": -0.41, "optB88-vdW": -0.48, "RPBE": 0.16, "range": "0.64 eV, 175% of their mean size (0.07 eV without RPBE)", "signs": "differ, but only by RPBE's"}, "formation_energy_eV": {"reaction": "5 CH4(g) → cyclo[CH2CH2CH2CH2CH2]* + 5 H2(g)", "rev-vdW-DF2": 3.05, "r²SCAN+rVV10": 3.52, "optB88-vdW": 2.99, "RPBE": 4.26, "range": "1.27 eV, 37% of their mean size (0.53 eV without RPBE)", "signs": "agree"}, "desorption": {"about": "Whole, by detailed balance with an ideal gas, assuming that every collision sticks with no barrier, on 15 sites a nm². It may react sooner. The adsorbate's atoms vibrate harmonically on a rigid slab, with imaginary modes and those under 50 cm⁻¹ raised to that, which understates the entropy of what is loosely bound.", "°C": [200, 300, 400], "rev-vdW-DF2_zero_point_change_on_adsorbing_eV": -0.02, "free_energy_of_adsorption_at_10_Pa_eV": {"rev-vdW-DF2": [0.71, 0.94, 1.17], "r²SCAN+rVV10": [0.72, 0.94, 1.17], "optB88-vdW": [0.64, 0.87, 1.09]}, "log10_rate_constant_per_s": {"rev-vdW-DF2": [11.6, 12.2, 12.6], "r²SCAN+rVV10": [11.6, 12.2, 12.7], "optB88-vdW": [10.8, 11.6, 12.1], "range": [0.8, 0.6, 0.6]}, "unbound_at_this_structure_or_too_weakly_bound_for_a_rate_in": ["RPBE"]}, "in_rev-vdW-DF2": {"bonded": "no bond to the slab", "bonds_to_the_slab_Å": "none, and the nearest contact is 2.52 Å", "own_bonds_Å": {"C1–C4": 1.53, "C4–C7": 1.53, "C7–C10": 1.54, "C1–C13": 1.54, "C10–C13": 1.55}, "bader_charge_e": -0.11, "bader_charges_e": {"C1": 0.04, "C4": 0.04, "C7": 0.04, "C10": 0.03, "C13": 0.03}, "work_function_eV": {"clean": 3.36, "with_it": 3.08}, "largest_move_of_a_slab_atom_Å": 0.01, "wavenumbers_cm-1": "24 32 44 60 70 78 93 257 529 598 727 786 839 871 885 894 928 958 1015 1028 1136 1152 1166 1190 1226 1252 1257 1273 1293 1297 1404 1412 1420 1430 1447 2812 2818 2898 2907 2928 2960 2977 2981 2988 2994", "structure_Å": "C1 0.00 0.00 3.56; H2 -0.33 0.04 2.50; H3 -0.70 -0.67 4.08; C4 0.02 1.42 4.12; H5 -0.86 2.01 3.85; H6 0.07 1.39 5.23; C7 1.33 2.00 3.56; H8 1.68 2.90 4.08; H9 1.16 2.29 2.50; C10 2.33 0.82 3.62; H11 2.94 0.88 4.53; H12 3.03 0.85 2.77; C13 1.47 -0.47 3.62; H14 1.65 -1.05 4.54; H15 1.71 -1.13 2.77"}, "run_times": ["a search for a fragment's poses with the learned potential PET-MAD (99 atoms): 489 s on 16 vCPUs (AMD EPYC).", "relaxations with a learned potential, and not DFT (99 atoms): 19 s on one shared H100.", "rev-vdW-DF2 relaxation of a slab, 6 runs (84 to 99 atoms): 28 to 359 s each on 16 vCPUs (AMD EPYC).", "rev-vdW-DF2 single point on a slab, with a search for lower electronic states, 3 runs (84 to 99 atoms): 16 to 414 s each on 16 vCPUs (AMD EPYC).", "r²SCAN+rVV10 single point on a slab, with a search for lower electronic states, 2 runs (84 to 99 atoms): 105 to 191 s each on 16 vCPUs (AMD EPYC).", "optB88-vdW single point on a slab, with a search for lower electronic states, 2 runs (84 to 99 atoms): 30 to 64 s each on 16 vCPUs (AMD EPYC).", "RPBE single point on a slab, with a search for lower electronic states, 2 runs (84 to 99 atoms): 25 to 49 s each on 16 vCPUs (AMD EPYC).", "rev-vdW-DF2 force constants of an adsorbate by finite differences in the DFT code, 3 runs (99 atoms): 447 to 536 s each on 16 vCPUs (AMD EPYC)."]}